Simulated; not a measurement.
{"formula": "KBaY(BO3)2", "space_group": "R3m", "property": "electric field gradients and quadrupole couplings", "method": {"name": "r²SCAN", "program": "dft", "known_error": "In our tests on 74 crystals, 83 quadrupole couplings of various elements lay typically 10% from the measured ones, and within 25% four times in five, though small ones can be far off."}, "notes": ["The gradients are for atoms at rest. Vzz is the tensor's principal value of largest size. A coupling is the size of eQVzz/h, for the isotope's tabulated quadrupole moment Q (Stone, IAEA, INDC(NDS)-0833, 2021). A site's number counts its element's sites in the structure's order.", "The remaining notes are on the crystal's structure and ground state.", "The gap in r²SCAN is typically 20 to 30% too narrow, by our tests."], "caution": "Some of these results are doubtful; see the notes after them.", "values": {"sites": {"K": {"Vzz_1e21_V_per_m2": 3.55, "asymmetry": 0.0, "isotope": "39K", "quadrupole_coupling_size_MHz": 5.18, "highest_NQR_line_MHz": 2.59}, "Ba": {"Vzz_1e21_V_per_m2": 11.2, "asymmetry": 0.0, "isotope": "137Ba", "quadrupole_coupling_size_MHz": 64.1, "highest_NQR_line_MHz": 32.1}, "Y": {"Vzz_1e21_V_per_m2": -2.64, "asymmetry": 0.0}, "B1": {"Vzz_1e21_V_per_m2": 2.72, "asymmetry": 0.0, "Vzz_axis": "along c", "isotope": "11B", "quadrupole_coupling_size_MHz": 2.67, "highest_NQR_line_MHz": 1.33}, "B2": {"Vzz_1e21_V_per_m2": 2.69, "asymmetry": 0.0, "Vzz_axis": "along c", "isotope": "11B", "quadrupole_coupling_size_MHz": 2.64, "highest_NQR_line_MHz": 1.32}, "O1": {"Vzz_1e21_V_per_m2": -5.01, "asymmetry": 0.86, "isotope": "17O", "quadrupole_coupling_size_MHz": 3.1, "highest_NQR_line_MHz": 0.839}, "O2": {"Vzz_1e21_V_per_m2": -6.46, "asymmetry": 0.66, "isotope": "17O", "quadrupole_coupling_size_MHz": 4.0, "highest_NQR_line_MHz": 1.12}}}, "structure": {"cell": {"a": 5.437, "c": 17.707}, "sites": [["K", "3a", 0, 0, 0], ["Ba", "3a", 0, 0, 0.4289], ["Y", "3a", 0, 0, 0.2218], ["B", "3a", 0, 0, 0.634], ["B", "3a", 0, 0, 0.8092], ["O", "9b", 0.1465, 0.8535, 0.8087], ["O", "9b", 0.1865, 0.8135, 0.3002]], "relaxed_in": "r²SCAN", "starting_structure": "a calculated one from the Materials Project"}, "ground_state": {"method": "r²SCAN", "program": "dft", "energy_above_hull_meV_per_atom": 0, "magnetic_order": "none"}, "notes_on_the_results": {"notes": ["By Löwdin's projections, B1's p orbital along the axis of Vzz holds 0.55 electrons, and the two across it 0.65 each on average; B2's p orbital along the axis of Vzz holds 0.55 electrons, and the two across it 0.65 each on average. These counts move charge from anions to cations, so they compare only between sites with like neighbours, and to about 0.03 electron. In our tests an imbalance of under 0.2 electron followed the gradient poorly.", "Where the asymmetry is near 1, Vzz's sign and axis say little."]}, "run_times": {"this_property": ["r²SCAN single point with electric field gradients (11 atoms, 245 k-points): 7 s on 4 vCPUs (AMD EPYC).", "r²SCAN single point (11 atoms, 245 k-points): 9 s on 4 vCPUs (AMD EPYC).", "Together these used 64 vCPU-seconds."]}}